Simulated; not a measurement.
{"formula": "Na6MgS4", "space_group": "P6_3mc", "property": "point defect", "of": {"defect": "N on S's site", "site": ["S", "2b", "1/3", "2/3", 0.0632]}, "method": {"name": "HSE06 supercell at one k-point, with the atoms held where r²SCAN left them after a search in PBEsol, and corrected for its size", "program": "VASP 6.6.1, with our DFT code for the band gap and the permittivities, and pydefect 0.10.1 for the correction"}, "notes": ["The remaining notes are on the crystal's structure and ground state.", "The gap in r²SCAN is typically 20 to 30% too narrow, by our tests."], "caution": "Some of these results are doubtful; see the notes after them.", "structure": {"cell": {"a": 9.001, "c": 6.933}, "sites": [["Na", "6c", 0.146, 0.854, 0], ["Na", "6c", 0.467, 0.533, 0.3301], ["Mg", "2b", "1/3", "2/3", 0.713], ["S", "2b", "1/3", "2/3", 0.0632], ["S", "6c", 0.1856, 0.8144, 0.6041]], "relaxed_in": "r²SCAN", "starting_structure": "a guess, made by putting other elements into another crystal's structure, and relaxing or resizing it with learned potentials"}, "values": {"host_band_gap_eV": 3.56, "stable_charges": [2, 0, -1], "transition_levels": [{"charges": "+2/0", "above_valence_band_eV": 1.29, "below_conduction_band_eV": 2.27}, {"charges": "0/-1", "above_valence_band_eV": 2.33, "below_conduction_band_eV": 1.23}]}, "ground_state": {"method": "r²SCAN", "program": "our DFT code", "energy_above_hull_meV_per_atom": 0, "magnetic_order": "none"}, "notes_on_the_results": {"notes": ["Charges from +3 to −1 were calculated, in a supercell of 66 atoms whose images lie 11.4 Å apart. There, at one mean-value k-point, away from Γ, VASP relaxed 22 defect structures with PBEsol, and then, with r²SCAN, the best at each charge that the defect held. A relaxation stops, often at its first step in the second functional, once it is predicted to gain under 4 meV more in the first or 8 meV in the second, and that gain is counted. One that runs out of steps may have up to 50 meV left. The size correction (after Kumagai and Oba) uses a static permittivity of 7.9. Of two sites it is on the one that is lowest at a charge of −1, by 0.02 eV in PBEsol. Its other charges were started only there, and on another site its levels may differ.", "VASP then ran HSE06 on four of the defect's structures and on the perfect cell, with the atoms held. Those are the states that were stable in r²SCAN or might become so, and the hybrid hasn't tested any other charge. The valence-band top is the perfect cell's highest level, moved by r²SCAN's step from its k-point to the true top, and the gap of 3.6 eV is HSE06's by our DFT code.", "As the Fermi level rises through the gap, the defect's charge goes from +2 to 0, then −1. (+2/0) lies 1.29 eV above the valence-band top and 2.27 eV below the conduction-band bottom. It takes more than one electron at once (negative U), and there the charge +1 lies 0.14 eV higher. (0/−1) lies 2.33 eV above the valence-band top and 1.23 eV below the conduction-band bottom.", "Counting from the valence-band top, the study from r²SCAN's energies, in the same gap, has (+2/0) at 1.17 eV; (0/−1) at 2.29 eV.", "At a charge of −1, it has 1 Mg at 2.00 Å and 6 Na at 2.45 to 2.71 Å, where S had 1 Mg at 2.43 Å and 6 Na at 2.79 to 2.95 Å. At a charge of 0, with one unpaired electron and 93% of the atoms' spin on one N, it has 1 Mg at 2.07 Å and 6 Na at 2.55 to 3.07 Å, where S had 1 Mg at 2.43 Å and 6 Na at 2.79 to 2.95 Å. At a charge of +2, with one unpaired electron and 72% of the atoms' spin on one N, it has 1 S at 1.69 Å, 1 Mg at 2.03 Å and 1 Na at 2.35 Å, where S had 1 Mg at 2.43 Å and 6 Na at 2.79 to 2.95 Å (of which 5 Na are now 4.20 to 5.40 Å away), and lies 2.3 Å off the site.", "At a charge of +2 it has moved so far that it is really an interstitial beside a vacancy. Only the nearest neighbours are listed, so longer bonds may be left out.", "HSE06 often makes so wide a gap too narrow, by a few tenths of an eV or, in the widest, by over 2 eV, so levels may lie further from one edge or both than is given, and one just inside the true gap may be missed."], "on_the_method": {"known_error": "Only two deep acceptors' levels were checked, which were 0.06 and 0.13 eV deeper than measured."}}, "run_times": {"this_property": ["Our DFT code, r²SCAN single point (22 atoms, 36 k-points): 21 s on 4 vCPUs (Intel Xeon).", "Our DFT code, HSE06 single point (22 atoms, 12 k-points): 41 s on 16 vCPUs (Intel Xeon).", "Our DFT code, r²SCAN single point with band energies (22 atoms, 80 k-points, bands at 4 k-points): 26 s on 4 vCPUs (Intel Xeon).", "Our DFT code, r²SCAN DFPT Γ-point phonons, permittivity and Born charges with their ground state (22 atoms, 36 k-points, further k-points of its own for the field's response): 86 s on 16 vCPUs (Intel Xeon).", "pydefect, finite-size charge corrections, 27 runs: 2 to 3 s each on 4 vCPUs, summing to 66 s.", "Its runs, timed or not, include those on the perfect crystal, and the semilocal search for the defect's structures."]}}